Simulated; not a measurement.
{"formula": "La2RhPdGe4", "space_group": "Amm2", "property": "relaxed structure and formation energy", "method": {"name": "r²SCAN", "program": "dft", "known_error": "On alloys and other crystals with few anions or none in our tests, it missed measured formation enthalpies by 0.05 eV per atom and volumes by 1.5% on average. Its competing phases and elements may have used one too. Put on one zero, their energies agreed within 0.13 meV per atom in nine of ten, but about one magnetic run in fifty ended in another state."}, "notes": ["A learned potential took the relaxation's first steps, and DFT finished it. No distortion of lower symmetry was looked for, except any that an order of spins or orbitals brings, so the crystal may be unstable against one.", "The hull is built from a list of measured and predicted phases of these elements, in the same method. Most of those were relaxed by a learned potential and then loosely by DFT, which in a few left the potential's cell as it was.", "In our tests the cohesive energies of 22 transition metals missed by 0.4 eV per atom on average, and a compound carries its elements' errors in proportion.", "The states at the Fermi level are averaged over about 0.1 eV.", "A label such as La1 counts that element's sites, in the structure's order.", "The formation energy is relative to double hcp La, fcc Rh, fcc Pd (ferromagnetic in r²SCAN, unlike the real metal; the moments lower that metal by about 10 meV per Pd atom) and diamond Ge.", "Our list of phases has no other structure of this formula, so none was compared."], "values": {"formation_energy_eV_per_atom": -0.907, "energy_above_hull_meV_per_atom": 3, "cohesive_energy_eV_per_atom": 5.02, "band_gap_eV": 0.0, "states_at_fermi_level_per_eV_per_atom": 0.5, "unenhanced_sommerfeld_coefficient_mJ_per_K2_per_mol_of_atoms": 1.18, "density_g_per_cm3": 7.73, "volume_Å3_per_atom": 20.89, "magnetic_order": "none", "dimensions_of_bonding": 3, "is_polar": true, "nearest_neighbours_Å": {"Rh–Ge": 2.43, "Pd–Ge": 2.47, "La–Ge": 3.28}, "neighbours": {"La1": "10 Ge at 3.30 to 3.40 Å and 4 Pd at 3.34 Å", "La2": "10 Ge at 3.28 to 3.33 Å and 4 Rh at 3.36 Å", "Rh": "5 Ge (1 at 2.43, 2 at 2.48 and 2 at 2.49 Å) and 4 La at 3.36 Å", "Pd": "5 Ge (1 at 2.47, 2 at 2.52 and 2 at 2.54 Å) and 4 La at 3.34 Å", "Ge1 and Ge4": "2 Rh at 2.48 to 2.49 Å, 2 Pd at 2.52 to 2.54 Å, 4 Ge at 3.11 Å and 4 La at 3.28 to 3.31 Å", "Ge2": "1 Rh at 2.43 Å, 2 Ge at 2.58 Å and 6 La (4 at 3.31 and 2 at 3.40 Å)", "Ge3": "1 Pd at 2.47 Å, 2 Ge at 2.58 Å and 6 La (2 at 3.33 and 4 at 3.35 Å)"}, "shortest_distances_of_other_pairs_Å": {"Rh–Pd": 3.94}, "lowest_mixture_of_other_formulas": [{"formula": "La2Rh3Ge5", "space_group": "Ibam", "share_of_atoms": 0.417, "formation_energy_eV_per_atom": -0.888, "structure_is_from": "the Materials Project"}, {"formula": "LaPdGe2", "space_group": "Cmcm", "share_of_atoms": 0.333, "formation_energy_eV_per_atom": -0.885, "structure_is_by_analogy": true}, {"formula": "La2PdGe3", "space_group": "Fmmm", "share_of_atoms": 0.25, "formation_energy_eV_per_atom": -0.979, "structure_is_from": "Alexandria"}], "energy_above_that_mixture_meV_per_atom": 3}, "structure": {"cell": {"a": 4.388, "b": 4.398, "c": 17.321}, "sites": [["La", "2a", 0, 0, 0], ["La", "2b", 0.5, 0, 0.2164], ["Rh", "2a", 0, 0, 0.7902], ["Pd", "2b", 0.5, 0, 0.4296], ["Ge", "2a", 0, 0, 0.3578], ["Ge", "2a", 0, 0, 0.6501], ["Ge", "2b", 0.5, 0, 0.5721], ["Ge", "2b", 0.5, 0, 0.8566]], "relaxed_in": "r²SCAN", "before_relaxation": {"source": "a calculated one from the Open Quantum Materials Database", "space_group": "Amm2", "cell": {"a": 4.427, "b": 4.405, "c": 17.42}, "sites": [["La", "2a", 0, 0, 0], ["La", "2b", 0.5, 0, 0.2157], ["Rh", "2a", 0, 0, 0.7887], ["Pd", "2b", 0.5, 0, 0.43], ["Ge", "2a", 0, 0, 0.3573], ["Ge", "2a", 0, 0, 0.6487], ["Ge", "2b", 0.5, 0, 0.572], ["Ge", "2b", 0.5, 0, 0.8561]]}}, "notes_on_the_results": {"notes": ["No lower state came from starting with parallel spins."]}, "run_times": {"relaxation_and_ground_state": ["The learned potential PET-MAD, first guess at the structure, which DFT may not use (8 atoms): 14 s on 4 vCPUs (Intel Xeon).", "r²SCAN single point, 5 runs (8 atoms): from 14 s (196 k-points, light settings) to 39 s (512 k-points) on 4 vCPUs (AMD EPYC), summing to 2.2 min.", "r²SCAN relaxation, 2 runs (8 atoms): 17 s (512 k-points, 3 steps) and 18 s (280 k-points, 6 steps) on 16 vCPUs (AMD EPYC).", "r²SCAN single point with band energies (8 atoms, 270 k-points, bands at 238 k-points): 20 s on 16 vCPUs (AMD EPYC).", "Together these used 25 vCPU-minutes."]}}